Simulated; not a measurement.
{"formula": "YInWO6", "space_group": "P4_2nm", "property": "large polarons", "method": {"name": "r²SCAN, by Fröhlich's model and Feynman's solution of it, from the band masses, the Born charges and the vibrations at Γ", "program": "dft", "known_error": "In our tests on six simple semiconductors and halides, the electrons' coupling lay within 20% of the value that follows from measurements in five (listed by Devreese, arXiv:cond-mat/0004497) and was half of it in CuCl (whose measured phonon we took from memory), and holes, edges of d or f bands and compounds of Pb, Bi or Po weren't tested."}, "notes": ["Spin–orbit coupling is left out. Where an edge is made of the levels of In or W, other than s levels, it can change that carrier's mass severalfold, and the other values change with the mass.", "Masses are in electron masses, at the polar phonons' energy from each band edge, and α is the Fröhlich coupling. The model leaves out short-range forces, which can trap a carrier whatever its α.", "The remaining notes are on the crystal's structure and ground state.", "The gap in r²SCAN is typically 20 to 30% too narrow, by our tests."], "caution": "Some of these results are doubtful; see the notes after them.", "structure": {"cell": {"a": 4.895, "c": 9.72}, "sites": [["Y", "2a", 0, 0, 0], ["In", "2a", 0, 0, 0.3306], ["W", "2a", 0, 0, 0.6669], ["O", "4c", 0.1806, 0.1806, 0.514], ["O", "4c", 0.1905, 0.1905, 0.8077], ["O", "4c", 0.2213, 0.2213, 0.1706]], "relaxed_in": "r²SCAN", "starting_structure": "a calculated one from the Alexandria database"}, "values": {"electron_frohlich_coupling": null, "electron_polaron_binding_meV": null, "electron_polaron_mass_m_e": null, "hole_frohlich_coupling": 3.8, "hole_polaron_binding_meV": 300, "hole_polaron_mass_m_e": 5.8, "mean_longitudinal_polar_phonon_meV": 75}, "ground_state": {"method": "r²SCAN", "program": "dft", "energy_above_hull_meV_per_atom": 68, "magnetic_order": "none"}, "notes_on_the_results": {"notes": ["ε∞ is 4.68 and ε₀ is 27.1, and 1/ε∞ − 1/ε₀, as a mean over directions, is 0.176. The longitudinal polar modes that screen most lie between 43 and 95 meV.", "Electrons, at Γ: the conductivity mass is 1.3, and α uses ⟨√m⟩² = 1.4. Summed over the polar modes, α is 2.86, and with a mean phonon of 75 meV the length √(ħ/2mω) is 6.1 Å. The polaron is bound by 222 meV, and its mass is 2.4. None of these numbers for the electrons counts as a value, since in r²SCAN another valley at A, or a flat stretch of the band, lies within 0.05 eV of their edge, and the model leaves that out.", "Holes, at Γ: the conductivity mass is 2.4, and α uses ⟨√m⟩² = 2.4. Summed over the polar modes, α is 3.80, and with a mean phonon of 75 meV the length √(ħ/2mω) is 4.6 Å. The polaron is bound by 300 meV, and its mass is 5.8. So heavy a carrier, with so short a length, may really be a small polaron, which this model doesn't describe."]}, "run_times": {"this_property": ["r²SCAN DFPT Γ-point phonons, permittivity and Born charges with their ground state (18 atoms, 64 k-points, further k-points of its own for the field's response): 37 s on 16 vCPUs (AMD EPYC).", "r²SCAN single point with band energies (18 atoms, 75 k-points, bands at 49 k-points): 15 s on 16 vCPUs (Intel Xeon).", "r²SCAN single point with band energies, 3 runs (18 atoms, 75 k-points): from 14 s (bands at 3 k-points) to 18 s (bands at 10 k-points) on 4 vCPUs (Intel Xeon), summing to 47 s.", "Together these used 17 vCPU-minutes."]}}